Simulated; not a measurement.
{"material": "4 layers of WSe₂, stacked as AbA BcB CbC BcB", "series": ["4 layers of WSe₂: the stacking changes"], "method": "Plane-wave PAW DFT in VASP, with static nuclei and a dipole correction, for a free-standing stack. It's relaxed in r²SCAN+rVV10 at 380 eV and 12×12 k-points, and again in each of rev-vdW-DF2, optB86b-vdW and LDA, on that method's own lattice. The lattice is the lone layer's. HSE06-D3(BJ) gives single points on the r²SCAN+rVV10 structures, at 350 eV and 6×6 k-points. Levels are generalised Kohn–Sham ones, on the mesh and the lines of symmetry, or for HSE06 on its mesh and at the main method's edges and valleys. Spin–orbit coupling is left out unless it's named, and starts with spin were tried in r²SCAN+rVV10. Each layer's type of structure is assumed, and it may never have been made in that form. The stacking is chosen, and keeps its threefold symmetry. It needn't be the lowest. The FFT grids are set by hand, so that compared runs share them, and VASP warns wherever one is under its accurate size.", "definitions": "A stacking's letters are its planes' sites from the bottom, with capitals for the anions and a space between layers. Two layers are parallel if the sites run the same way from the first plane of each to its second. The binding energy is against the layers alone on the same lattice, per area of one interface, and a spacing is between the facing planes of atoms. The potential's step is the electrostatic potential in the vacuum above less that below, and so is positive where the dipole points up. An electron's vacuum level is that much higher below than above. The polarisation is the dipole per area, which is ε₀ times the step. The moved electrons are those that cross the middle of a gap as the layers are put together.", "known_errors": ["Against measurements, r²SCAN+rVV10's mean absolute error, as a share of their mean, is 16% for the steps of BN's and four dichalcogenides' parallel stacks of 2 to 6 layers (chiefly Wang et al., arXiv:2108.07659, and Cao et al., arXiv:2407.20303; 14 values, mostly too low; 18% in changes between like cases, with 13 of 16 the right way; mark met); 0.3% for hexagonal layers' lattice constants, against their bulk crystals' (11 values, mostly too high; 2.2% in changes between like cases, with 53 of 53 the right way; mark met); 1.6% for the distances between layers' middles, against their bulk crystals' (13 values, mostly too high; 3.4% in changes between like cases, with 67 of 67 the right way; mark met). The marks are our own, and were set beforehand.", "r²SCAN+rVV10's steps are 10% off measured ones in bilayers and 20% in thicker stacks, for BN and dichalcogenides. It puts MoS₂'s above those of WS₂, MoSe₂ and WSe₂, where the one study of all four puts it lowest.", "The LDA has no long-range dispersion. Its binding energies in an early sample of bilayers differ from r²SCAN+rVV10's by 34% (144 cases, mostly below, and 50% at worst).", "Band edges and gaps weren't checked against measurements. These methods' gaps, HSE06's included, are usually under a free layer's quasiparticle gap."], "layers": [{"layer": "WSe₂", "structure": "trigonal prismatic (H)", "r²SCAN+rVV10": {"own_lattice_constant_A": 3.303, "strain_percent": 0.0, "size_of_its_own_step_V": 0.0}}], "each_layer_against_the_one_below": ["parallel", "antiparallel", "antiparallel"], "lattice_constant_A": {"r²SCAN+rVV10": 3.303, "rev-vdW-DF2": 3.299, "optB86b-vdW": 3.297, "LDA": 3.252}, "binding_energy_meV_per_A2": {"r²SCAN+rVV10": 22.25, "LDA": 13.11}, "spacings_from_the_bottom_A": {"r²SCAN+rVV10": [3.274, 3.256, 3.259], "rev-vdW-DF2": [3.184, 3.176, 3.176], "optB86b-vdW": [3.199, 3.19, 3.19], "LDA": [3.082, 3.073, 3.067]}, "potential's_step_mV": {"r²SCAN+rVV10": -48.5, "rev-vdW-DF2": -53.4, "optB86b-vdW": -50.6, "LDA": -66.2, "HSE06-D3(BJ)": -45.7}, "methods_agree_on_its_sign": "yes", "polarisation_pC_per_m": {"r²SCAN+rVV10": -0.429, "rev-vdW-DF2": -0.473, "optB86b-vdW": -0.448, "LDA": -0.586, "HSE06-D3(BJ)": -0.405}, "rise_of_the_mean_potential_at_the_atoms_from_each_layer_to_the_next_mV": {"r²SCAN+rVV10": [-40.1, -0.7, -7.3], "rev-vdW-DF2": [-42.0, -1.0, -9.8], "rev-vdW-DF2 with spin–orbit coupling": [-41.9, -1.4, -9.3], "optB86b-vdW": [-40.2, -1.0, -8.8], "LDA": [-50.6, -1.3, -13.2], "HSE06": [-37.1, -0.6, -7.6]}, "electrons_moved_up_across_each_gap_1e12_per_cm2": {"r²SCAN+rVV10": [1.36, -0.02, 0.09]}, "gap_eV": {"r²SCAN+rVV10": 1.264, "rev-vdW-DF2": 1.075, "rev-vdW-DF2 with spin–orbit coupling": 0.971, "optB86b-vdW": 1.102, "LDA": 0.991, "HSE06": 1.657}, "valence_and_conduction_edges_against_the_vacuum_above_eV": {"r²SCAN+rVV10": [-5.089, -3.825], "rev-vdW-DF2": [-5.111, -4.036], "rev-vdW-DF2 with spin–orbit coupling": [-5.056, -4.085], "optB86b-vdW": [-5.075, -3.973], "LDA": [-5.09, -4.099], "HSE06": [-5.264, -3.607]}, "their_places": {"r²SCAN+rVV10": ["Γ, with 8%, 39%, 42% and 11% on the layers from the bottom", "0.53 of the way from Γ to K, with 14%, 32%, 38% and 16% on the layers from the bottom"], "rev-vdW-DF2 with spin–orbit coupling": ["Γ, with 8%, 39%, 42% and 11% on the layers from the bottom", "0.56 of the way from Γ to K, with 30%, 42%, 18% and 10% on the layers from the bottom"], "HSE06": ["Γ, with 8%, 39%, 42% and 11% on the layers from the bottom", "0.53 of the way from Γ to K, with 14%, 32%, 38% and 16% on the layers from the bottom"]}, "r²SCAN+rVV10_structure": {"cell_A": [[2.8606, -1.6516, 0.0], [2.8606, 1.6516, 0.0], [0.0, 0.0, 37.0]], "fractional_positions": {"Se": "0.0000 0.0000 0.1873; 0.0000 0.0000 0.2775; 0.3333 0.3333 0.3659; 0.3333 0.3333 0.4561; 0.6667 0.6667 0.5441; 0.6667 0.6667 0.6342; 0.3333 0.3333 0.7223; 0.3333 0.3333 0.8125", "W": "0.3333 0.3333 0.2324; 0.6667 0.6667 0.4110; 0.3333 0.3333 0.5892; 0.6667 0.6667 0.7674"}}, "run_times": ["r²SCAN+rVV10 relaxation in VASP, 3 runs (3 atoms): 64 to 145 s each on 8 vCPUs (AMD EPYC).", "r²SCAN+rVV10 relaxation in VASP (12 atoms): 963 s on 16 vCPUs (AMD EPYC).", "r²SCAN+rVV10 single point and bands in VASP (12 atoms): 194 s on 32 vCPUs (AMD EPYC).", "rev-vdW-DF2 relaxation in VASP, 3 runs (3 to 12 atoms): 63 to 355 s each on 8 vCPUs (AMD EPYC).", "rev-vdW-DF2 single point and bands in VASP (12 atoms): 158 s on 16 vCPUs (AMD EPYC).", "rev-vdW-DF2 single point and bands with spin–orbit coupling in VASP (12 atoms): 611 s on 32 vCPUs (AMD EPYC).", "optB86b-vdW relaxation in VASP, 3 runs (3 to 12 atoms): 81 to 314 s each on 8 vCPUs (AMD EPYC, Intel Xeon).", "optB86b-vdW single point and bands in VASP (12 atoms): 147 s on 16 vCPUs (AMD EPYC).", "LDA relaxation in VASP, 3 runs (3 to 12 atoms): 29 to 325 s each on 8 vCPUs (AMD EPYC).", "LDA single point and bands in VASP (12 atoms): 149 s on 16 vCPUs (AMD EPYC).", "r²SCAN+rVV10 single points with spin in VASP (12 atoms): 866 s on 16 vCPUs (AMD EPYC).", "r²SCAN+rVV10 single points of the layers, together and alone, in VASP (12 atoms): 367 s on 16 vCPUs (AMD EPYC).", "HSE06-D3(BJ) single point in VASP (12 atoms): 1,243 s on 32 vCPUs (AMD EPYC)."]}